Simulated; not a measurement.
{"formula": "MnSb2O4", "space_group": "P4_2/mbc", "property": "surface energy and band edges", "of": {"face": "(2 1 0)", "termination": "half a plane of Mn, with SbO2 at 0.14 Å beneath it as cut"}, "method": {"name": "r²SCAN+U (U = 1.7 eV on Mn) on a slab, with HSE06 for the band edges that are marked so", "program": "dft", "known_error": "Magnets with a gap are untested, and on ten faces of other crystals ionisation energies were on average 0.8 eV too low in r²SCAN and 0.4 eV off in HSE06, and up to 1.7 and 1.1 too low. No slab in those tests had a U."}, "notes": ["The slab was started in the crystal's magnetic order, and no other was tried at the face.", "The band edges are the crystal's own, and leave out the face's states in the gap.", "The moments are sizes, for each element's outermost atoms, however deep those lie. Each is within a sphere whose radius is about 0.4 of its atom's shortest bond, so a change in that bond at the face changes the value by that alone.", "The cut leaves half of one plane on each side, and a face that ends in a whole plane can have very different values.", "The cut breaks 8.5 Mn–O (2.15 to 2.23 Å) bonds per nm², for the two new faces together.", "With a U, the d or f electrons at a face may have several states, and no other was sought.", "The slab is bare and stoichiometric. A learned potential (PET-OMat) chose its cut and starting positions, from which r²SCAN+U relaxed it, with its middle held. A reconstruction may have been missed.", "The values leave out spin–orbit coupling.", "The remaining notes are on the crystal's structure and ground state.", "In our tests on oxides of divalent Mn or Ni, the gap in r²SCAN with a U was mostly too narrow, by up to 1.8 eV.", "r²SCAN+U can choose the wrong magnetic order, or give one to a crystal that really has none."], "caution": "Some of these results are doubtful; see the notes after them.", "values": {"surface_energy_J_per_m2": 0.51, "ionisation_energy_eV": 4.69, "electron_affinity_eV": 2.79, "ionisation_energy_hse06_eV": 5.27, "electron_affinity_hse06_eV": 2.54, "gap_at_face_eV": 1.49, "filled_surface_states_above_valence_top_eV": 0.27, "empty_surface_states_below_conduction_bottom_eV": 0.13, "tensile_surface_stress_averaged_over_directions_N_per_m": 0.3, "outer_atoms_move_out_from_slab_middle_A": {"Mn": -0.62}, "moment_within_spheres_of_topmost_atoms_μB": {"Mn": 3.87}, "their_moment_within_spheres_in_the_crystal_μB": {"Mn": 4.21}}, "structure": {"cell": {"a": 8.763, "c": 6.007}, "sites": [["Mn", "4d", 0, 0.5, 0.25], ["Sb", "8h", 0.1676, 0.18, 0], ["O", "8g", 0.18, 0.68, 0.25], ["O", "8h", 0.1438, 0.3999, 0]], "relaxed_in": "r²SCAN+U (U = 1.7 eV on Mn)", "starting_structure": "a calculated one from the Materials Project", "slab": {"atoms": 140, "thickness_A": 19.6, "surface_cell": {"a": 6.01, "b": 19.6, "gamma": 90.0}}}, "ground_state": {"method": "r²SCAN+U", "program": "dft", "energy_above_hull_meV_per_atom": 0, "magnetic_order": "antiferromagnetic"}, "notes_on_the_results": {"notes": ["Relaxing moves Mn atoms by up to 1.2 Å, so the values are of a face that has rearranged, and may no longer end as it was cut.", "Another cut of this face gives 0.39 J/m², as the mean of its two sides."]}, "run_times": {"this_property": ["The learned potential PET-OMat, first guess at the structure, which DFT may not use (28 atoms): 8 s on 4 vCPUs (Intel Xeon).", "The learned potential PET-OMat, screening and relaxations of candidate slabs, 4 runs: from 68 s (at most 96 atoms, 1 face) to 5.0 min (at most 200 atoms, 5 faces) on 16 vCPUs, summing to 13 min.", "r²SCAN+U relaxation in a fixed cell, 8 runs (spin-polarised, cell with vacuum): from 50 s (56 atoms, 6 k-points, 5 steps) to 18 min (140 atoms, 8 k-points, 11 steps) on 16 vCPUs, summing to 35 min.", "r²SCAN+U single point, 14 runs (spin-polarised): from 26 s (56 atoms, 4 k-points, cell with vacuum) to 7.3 min (140 atoms, 10 k-points, cell with vacuum) on 16 vCPUs (AMD EPYC), summing to 33 min.", "r²SCAN+U single point, 3 runs (spin-polarised): from 22 s (28 atoms, 36 k-points) to 52 s (28 atoms, 32 k-points) on 4 vCPUs, summing to 1.8 min.", "r²SCAN+U single point with band energies, 4 runs (spin-polarised, cell with vacuum): from 2.2 min (84 atoms, 8 k-points, bands at 14 k-points) to 11 min (140 atoms, 10 k-points, bands at 11 k-points) on 16 vCPUs (AMD EPYC), summing to 28 min.", "r²SCAN+U single point with band energies (28 atoms, 16 k-points, bands at 1 k-point, spin-polarised): 16 s on 4 vCPUs (AMD EPYC).", "HSE06 single point (28 atoms, 16 k-points, spin-polarised): 59 s on 16 vCPUs (AMD EPYC).", "HSE06 single point, 4 runs (spin-polarised, cell with vacuum): from 2.1 min (56 atoms, 2 k-points) to 7.8 min (84 atoms, 3 k-points) on 16 vCPUs (AMD EPYC), summing to 17 min.", "Together these used 34 vCPU-hours.", "These runs were for 4 cuts of its faces together."]}}